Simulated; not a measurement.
{"material": "amorphous Si₄₈N₄₀C₁₂ at 2.466 g/cm³", "family": "covalent amorphous films", "design": {"base": "Si", "second": "N", "second_percent": 40, "third": "C", "third_percent": 12, "fourth": null, "fourth_percent": 0, "packing": 86}, "nominal_atomic_percent": {"C": 12.0, "N": 40.0, "Si": 48.0}, "method": "One cell of this glass, which learned potentials quenched from the melt and DFT then relaxed. One cell's values scatter about the glass's. Springs hindered gas molecules from forming while it was hot, and where there is Si they also hinder any O from bonding to C or H. The density is an input. So fast a quench leaves far more dangling bonds than a real film has, and the composition may really crystallise or unmix. VASP then calculated the cells in r²SCAN+rVV10 at one k-point, without spin. A cell counts as relaxed if no force is over 0.15 eV/Å. A learned potential proposes how the ions follow a strain or a field, and directions in which it slides are pinned. That can leave one cell's modulus a fifth too high. The moduli are Voigt's averages, an upper bound. Neighbours are counted within 0.4 Å of the sum of their covalent radii but not across four-membered rings, and their means are over the atoms other than hydrogen. The mean bond length averages each kind of bond's median, and leaves out bonds to hydrogen. The formation energy is from the elements' crystals and molecules, whose runs had their own cutoff and k-meshes, with no correction. The electrons' responses are plain r²SCAN's. The spectrum is of independent electrons on a finer mesh, with the empty bands raised by HSE06's shift. The index is at 633 nm, from ε∞ in a finite field, with that spectrum's dispersion. A defect's absorption can pull a cell's index below √ε∞.", "check_against_measurements": {"summary": "Against measurements on deposited films, at their measured densities, this method's mean error, and its root-mean-square error in a change, were: Young's modulus 15% high and 31% (9 cases, and 4 with no value); index 31% high and 76% (10 cases, and 7 with no value); dielectric constant κ 4% low and 23% (13 cases, and 1 with no value). Over amorphous materials of all sorts, they were 1% high and 2% for 50 bond lengths, and 1% high and 13% for 53 coordination numbers. The index did no better than predicting no change. No formation energy or thermal conductivity was compared.", "properties": {"Young's modulus": {"bar": "missed, with an error in a change of 31%, against a bar of 22% and 143% for predicting no change", "least_change_taken_as_resolved": "37%"}, "dielectric constant κ": {"bar": "missed, with an error in a change of 23%, against a bar of 15% and 40% for predicting no change", "least_change_taken_as_resolved": "27%"}, "mean bond length": {"bar": "missed, with an error in a change of 2.7% among films, against a bar of 2% and 22% for predicting no change", "least_change_taken_as_resolved": "4%"}, "mean coordination number": {"bar": "missed, with an error in a change of 13% (15% among films), against a bar of 10% and 69% for predicting no change", "least_change_taken_as_resolved": "17%"}}, "failed": {"refractive index": "an error in a change of 76%, against a bar of 3.5% and 18% for predicting no change"}}, "atoms_in_the_cell": {"C": 12, "N": 40, "Si": 48}, "density_g_per_cm3": 2.466, "youngs_modulus_gpa": 187.886, "mean_coordination": 3.56, "mean_bond_length_angstrom": 1.839, "formation_energy_ev_per_atom": -0.545, "pressure_gpa": -7.345, "bulk_modulus_gpa": 102.19, "shear_modulus_gpa": 78.708, "failures": [], "structure_from_the_learned_potential": {"cubic_cell_side_angstrom": 11.139, "positions_angstrom": {"C": [[5.876, 8.267, 7.889], [7.506, 11.13, 6.169], [8.79, 9.715, 0.729], [10.62, 0.421, 2.685], [2.869, 8.654, 6.332], [7.21, 7.678, 10.76], [1.006, 9.213, 1.738], [5.342, 9.197, 4.841], [1.899, 3.44, 0.725], [0.273, 6.707, 7.528], [8.239, 2.945, 8.292], [2.754, 3.116, 6.651]], "N": [[1.033, 6.125, 2.307], [0.743, 3.02, 1.658], [1.97, 10.518, 4.167], [8.379, 8.893, 4.254], [11.088, 4.189, 4.173], [7.149, 6.663, 4.509], [6.494, 4.692, 6.564], [8.519, 9.288, 8.637], [10.19, 7.739, 9.756], [9.237, 4.839, 6.295], [10.366, 6.773, 4.571], [10.41, 10.704, 5.419], [4.743, 2.285, 2.102], [6.095, 11.126, 1.004], [8.996, 7.656, 6.842], [4.915, 4.134, 4.692], [0.742, 5.321, 10.424], [1.493, 0.411, 6.68], [7.879, 1.374, 1.948], [7.759, 6.053, 8.56], [4.563, 6.682, 5.636], [10.835, 2.723, 6.677], [2.04, 5.861, 4.954], [3.905, 10.104, 2.016], [11.134, 2.509, 9.474], [4.378, 9.195, 10.538], [9.913, 0.529, 8.099], [2.123, 0.867, 1.725], [3.213, 7.825, 3.285], [6.195, 8.424, 2.466], [3.951, 0.995, 10.805], [2.677, 3.597, 3.669], [6.191, 0.952, 4.072], [10.903, 0.418, 0.136], [0.923, 1.821, 4.517], [2.7, 6.888, 0.625], [0.258, 9.33, 7.666], [1.964, 7.719, 9.251], [8.854, 2.387, 4.521], [4.178, 0.3, 6.03]], "Si": [[7.433, 1.686, 5.261], [5.949, 5.715, 5.288], [4.656, 1.8, 9.324], [0.512, 5.791, 3.922], [5.495, 8.06, 9.714], [10.049, 6.386, 6.304], [10.609, 10.166, 1.299], [7.592, 7.715, 7.835], [3.229, 1.931, 0.948], [4.175, 1.803, 6.953], [3.092, 3.534, 8.582], [5.72, 10.92, 5.315], [10.117, 8.266, 8.054], [4.759, 8.264, 6.461], [1.905, 7.664, 2.002], [6.761, 8.321, 4.125], [3.307, 7.704, 10.342], [8.775, 10.47, 4.846], [8.982, 1.058, 3.264], [1.02, 3.091, 3.397], [7.256, 1.645, 9.301], [7.751, 0.328, 0.496], [4.258, 3.241, 3.364], [1.534, 8.113, 7.581], [8.797, 8.662, 10.287], [8.188, 10.979, 7.994], [4.592, 8.885, 3.017], [2.244, 10.408, 2.426], [11.08, 10.836, 7.03], [7.582, 8.239, 1.414], [7.629, 5.833, 10.282], [0.391, 0.698, 9.672], [3.059, 7.257, 4.926], [6.181, 1.129, 2.334], [0.468, 1.311, 1.432], [2.966, 4.395, 5.236], [9.957, 3.516, 5.376], [0.415, 0.19, 4.251], [4.556, 10.577, 0.422], [2.662, 10.521, 5.771], [1.23, 2.081, 6.203], [1.168, 3.643, 10.038], [0.472, 6.693, 9.386], [9.977, 2.353, 8.155], [7.97, 4.614, 7.528], [8.891, 7.29, 3.721], [5.895, 3.166, 6.07], [1.672, 5.446, 0.78]]}}, "structure_relaxed_by_dft": {"cubic_cell_side_angstrom": 11.139, "positions_angstrom": {"C": [[5.899, 8.318, 7.889], [7.531, 0.001, 6.17], [8.821, 9.726, 0.712], [10.627, 0.397, 2.645], [2.882, 8.65, 6.32], [7.202, 7.725, 10.728], [1.037, 9.209, 1.712], [5.354, 9.184, 4.841], [1.878, 3.438, 0.72], [0.269, 6.748, 7.548], [8.155, 2.929, 8.226], [2.746, 3.064, 6.67]], "N": [[1.045, 6.127, 2.328], [0.729, 3.007, 1.671], [1.973, 10.509, 4.142], [8.389, 8.897, 4.258], [11.104, 4.198, 4.188], [7.179, 6.664, 4.518], [6.476, 4.708, 6.571], [8.551, 9.31, 8.628], [10.19, 7.751, 9.762], [9.235, 4.852, 6.308], [10.383, 6.778, 4.587], [10.406, 10.72, 5.42], [4.743, 2.253, 2.086], [6.132, 11.09, 1.003], [9.009, 7.667, 6.848], [4.908, 4.105, 4.71], [0.714, 5.368, 10.461], [1.511, 0.387, 6.643], [7.896, 1.369, 1.941], [7.752, 6.074, 8.56], [4.571, 6.673, 5.641], [10.831, 2.731, 6.666], [2.048, 5.858, 4.968], [3.932, 10.116, 2.025], [10.866, 2.672, 9.561], [4.387, 9.167, 10.566], [10.048, 0.58, 8.186], [2.148, 0.863, 1.708], [3.219, 7.831, 3.29], [6.203, 8.419, 2.47], [3.992, 0.972, 10.817], [2.678, 3.575, 3.69], [6.222, 0.946, 4.062], [10.975, 0.419, 0.076], [0.902, 1.806, 4.501], [2.714, 6.858, 0.628], [0.287, 9.361, 7.71], [1.994, 7.696, 9.257], [8.874, 2.406, 4.5], [4.194, 0.284, 5.974]], "Si": [[7.456, 1.696, 5.249], [5.961, 5.729, 5.29], [4.669, 1.77, 9.357], [0.531, 5.796, 3.945], [5.502, 8.058, 9.706], [10.06, 6.398, 6.318], [10.639, 10.144, 1.276], [7.603, 7.74, 7.827], [3.259, 1.925, 0.945], [4.204, 1.74, 6.945], [2.772, 3.062, 8.63], [5.747, 10.901, 5.298], [10.136, 8.273, 8.057], [4.778, 8.27, 6.475], [1.932, 7.661, 2.005], [6.77, 8.321, 4.132], [3.343, 7.673, 10.349], [8.768, 10.479, 4.839], [9.006, 1.071, 3.244], [1.02, 3.089, 3.405], [7.259, 1.617, 9.317], [7.784, 0.319, 0.499], [4.258, 3.2, 3.37], [1.564, 8.124, 7.592], [8.803, 8.672, 10.28], [8.152, 10.968, 8.007], [4.601, 8.886, 3.024], [2.263, 10.404, 2.404], [11.11, 10.829, 7.001], [7.552, 8.281, 1.376], [7.539, 5.858, 10.278], [0.199, 0.964, 9.632], [3.07, 7.256, 4.936], [6.189, 1.111, 2.324], [0.499, 1.301, 1.423], [2.977, 4.388, 5.249], [9.955, 3.542, 5.361], [0.42, 0.173, 4.226], [4.585, 10.556, 0.433], [2.679, 10.495, 5.739], [1.219, 2.053, 6.179], [1.029, 3.698, 10.085], [0.47, 6.731, 9.407], [9.905, 2.435, 8.106], [7.942, 4.636, 7.526], [8.914, 7.285, 3.736], [5.907, 3.174, 6.062], [1.669, 5.456, 0.807]]}}, "run_times": ["melt and quenches on learned NEPs in LAMMPS, and an anneal on PET-MAD-S 1.6, 6 runs (100 atoms): 4,615 to 4,974 s each on 4 vCPUs (AMD EPYC).", "r²SCAN+rVV10 relaxation in VASP, 6 runs (100 atoms): 380 to 2,039 s each on 16 vCPUs (AMD EPYC, Intel Xeon).", "r²SCAN response to a field in VASP, 4 runs (100 atoms): 672 to 1,537 s each on 16 vCPUs (AMD EPYC, Intel Xeon).", "r²SCAN response to a field in VASP (again, by damped steps, as the Born charges had missed their sum rule), 4 runs (100 atoms): 1,068 to 4,742 s each on 16 vCPUs (AMD EPYC, Intel Xeon).", "r²SCAN+rVV10 force constants in VASP, 4 runs (100 atoms): 480 to 621 s each on 16 vCPUs (AMD EPYC, Intel Xeon).", "r²SCAN+rVV10 elastic constants in VASP, 6 runs (100 atoms): 694 to 1,413 s each on 16 vCPUs (AMD EPYC, Intel Xeon).", "HSE06 levels in VASP, 4 runs (100 atoms): 102 to 107 s each on 16 vCPUs (AMD EPYC, Intel Xeon).", "r²SCAN optical spectrum in VASP, 4 runs (100 atoms): 254 to 529 s each on 16 vCPUs (AMD EPYC, Intel Xeon)."]}